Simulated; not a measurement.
{"material": "amorphous SiO₂/largely crystalline HfO₂ with an oxide layer of 50% Ba and 50% Rb", "family": "dipole layers between amorphous silica and largely crystalline hafnia", "design": {"dopant": "Ba", "codopant": "Rb", "share": 50}, "added_cations_1e14_per_cm2": {"Ba": 3.63, "Rb": 3.63}, "method": "Learned potentials made this structure. NEP89 quenched the two films, and PET-MAD relaxed them, and then, with every mass set to 25 u, melted the middle of the stack at 5000 K, held it at 3200 K for 4.5 ps, cooled it to 1400 K in 9 ps and then to 100 K, and relaxed it. r²SCAN at 500 eV (PAW, Γ point, dipole correction) then relaxed it for up to 12 steps, towards 0.12 eV/Å. Atoms tagged 0 stayed where the potentials put them, and those tagged 2 moved as one body. The undoped stacks' and crystalline oxides' values were calculated beforehand in the DFT code, with the same PAW files. A threshold shift is the vacuum step of a blank, which is the same stack with a layer of HfO₂, less this stack's.", "check_against_measurements": "This method missed its check: for six elements, differences between mean shifts were 0.32 V off, where 0.25 was allowed and predicting no change gives 0.44. That supports a large change's direction, and not its size. The other quantities are unchecked. No measured shift was compared for Ba. No measured shift was compared for Rb.", "limits": "There is no silicon channel, gate metal or fixed charge, and the layer was put at the interface by hand. The potentials have no explicit long-range electrostatics. PET-MAD's energies favour large dipoles more than r²SCAN's do, so it probably exaggerates differences between layers. The slab's free faces can set its gap. The melt's height is fixed by an assumed volume for each oxide, which the added thickness mostly repeats.", "note": "This is one small glass. Its step scatters from glass to glass by 0.6 to 1.2 V, depending on the layer, so only the mean of many is a prediction. A state's shares are as the DFT code divides it among the atoms, and another division would give other shares.", "zero_of_the_shifts": "The blank only adds HfO₂ to HfO₂, which should shift nothing, yet its vacuum step lies 0.26 ± 0.05 V from that of the stack with no layer, for an unknown cause. So the zero of these shifts is unsure by about that much, and those from the blank were mostly more negative than the measured ones.", "threshold_shift_of_all_cells_V": {"mean": -1.64, "standard_error": 0.106, "cells": 126, "mean_from_the_stack_with_no_layer": -1.378}, "r2SCAN": {"vacuum_step_hafnia_less_silica_eV": 0.499, "slab_gap_eV": 3.615, "highest_filled_state_shares": {"O": 0.95, "Si": 0.0, "Hf": 0.05, "Ba": 0.0, "Rb": 0.0}, "lowest_empty_state_shares": {"O": 0.71, "Si": 0.22, "Hf": 0.0, "Ba": 0.05, "Rb": 0.02}, "threshold_shift_V": -2.443, "largest_force_left_eV_per_angstrom": 0.094, "dopants": {"Ba": {"effective_coordination_number": 6.49, "oxygen_bond_angstrom": 2.779, "share_of_its_oxygens_on_Si": 0.61, "share_of_its_oxygens_on_Hf": 0.43}, "Rb": {"effective_coordination_number": 5.28, "oxygen_bond_angstrom": 2.869, "share_of_its_oxygens_on_Si": 0.62, "share_of_its_oxygens_on_Hf": 0.52}}, "Si_O_Si_bridges": 43, "oxygens_on_one_Si": 10, "O_O_bonds": 0}, "structure_from_the_learned_potentials": {"cell_angstrom": [10.5, 10.5, 30.0], "elements": "O O O O O Si Si O Si Si Si Si O O O O O O Si O O O Si O Si Si O Si Si O O O O O O Si O O O O Si O O O O Si Si Si O O O Si Si Si O O O O O O O Si O O O Si O O Si Si O O Hf Hf O Hf Hf O Hf O O O O O Hf O O O O Hf O O Hf Hf Hf Hf Hf O Hf O O Hf Hf O O O O O O O O Hf O O Hf O Hf O O O O O Hf O O Hf O O O O O Hf O O O O Hf O Hf O O O Hf O Ba O Rb O O Rb Ba Ba O O Rb Ba Rb O", "tags": "11100010101011010011110001001100010111001110101101010011110111000111000021212112221112111112212111112221211122222222222121111112212221112112122211111111111111", "positions_angstrom": [[0.629, 0.933, 12.176], [0.972, 7.864, 9.667], [7.688, 6.552, 12.663], [3.056, 2.138, 5.525], [9.836, 2.84, 7.818], [6.588, 8.017, 8.775], [0.594, 4.443, 12.242], [6.633, 6.939, 7.571], [2.526, 8.281, 9.542], [5.746, 5.693, 7.083], [6.449, 3.372, 11.436], [9.728, 3.36, 6.264], [9.831, 9.643, 10.496], [0.803, 6.037, 17.733], [7.892, 8.933, 8.62], [1.855, 3.351, 11.772], [4.562, 0.267, 6.693], [6.863, 2.815, 7.758], [7.658, 6.299, 11.126], [4.152, 5.299, 14.03], [7.428, 2.258, 12.041], [6.552, 7.226, 10.218], [1.737, 2.535, 6.359], [1.404, 1.349, 7.435], [3.181, 6.99, 6.938], [0.16, 6.493, 10.048], [0.522, 5.616, 8.767], [4.098, 9.515, 7.559], [10.206, 10.078, 12.004], [2.832, 9.567, 13.845], [2.936, 9.624, 8.711], [5.341, 8.984, 8.448], [10.031, 4.957, 6.389], [9.993, 3.421, 11.494], [1.696, 6.51, 6.537], [0.658, 2.294, 11.298], [2.956, 8.452, 11.141], [0.646, 8.882, 12.58], [3.284, 7.019, 8.573], [5.412, 4.876, 8.444], [0.752, 6.743, 16.232], [0.761, 1.748, 9.814], [5.283, 3.684, 12.547], [1.871, 3.975, 7.128], [3.814, 2.768, 14.744], [6.883, 3.196, 6.163], [3.204, 6.462, 14.663], [4.893, 3.814, 14.235], [3.531, 8.483, 6.436], [6.216, 3.824, 15.092], [0.426, 2.668, 5.403], [2.26, 8.567, 12.739], [5.512, 3.273, 8.558], [0.095, 1.511, 8.391], [9.083, 6.569, 10.314], [7.13, 4.732, 10.884], [0.906, 5.785, 11.329], [0.344, 4.562, 13.757], [6.562, 4.777, 6.034], [6.125, 10.436, 12.516], [8.792, 10.46, 12.714], [8.666, 10.072, 9.442], [9.449, 0.382, 8.293], [4.343, 6.039, 6.358], [8.344, 2.953, 5.556], [7.404, 0.59, 11.954], [5.525, 2.884, 10.133], [7.623, 0.414, 10.321], [0.892, 5.282, 7.229], [4.426, 1.811, 6.316], [4.299, 2.592, 7.739], [5.72, 2.302, 5.468], [7.411, 1.852, 24.167], [0.45, 2.62, 20.513], [2.158, 0.709, 24.586], [2.114, 0.219, 18.851], [3.91, 1.859, 24.166], [5.939, 9.654, 20.916], [9.202, 2.032, 18.025], [2.155, 5.963, 24.594], [0.407, 3.112, 22.588], [9.158, 8.402, 24.536], [1.671, 8.08, 16.45], [4.156, 3.341, 18.887], [4.217, 2.308, 20.532], [5.662, 0.709, 24.59], [4.068, 7.564, 15.403], [1.62, 6.916, 20.103], [1.9, 5.827, 15.405], [7.417, 3.691, 20.223], [9.18, 9.745, 20.943], [0.405, 5.638, 22.779], [3.905, 7.113, 24.164], [3.417, 9.492, 15.97], [9.158, 9.77, 23.057], [4.837, 5.285, 19.284], [7.601, 0.38, 20.3], [7.963, 0.333, 18.361], [0.239, 8.493, 20.43], [9.717, 2.334, 16.197], [9.155, 5.961, 24.597], [0.407, 1.855, 24.167], [5.659, 9.774, 23.061], [6.234, 1.887, 20.404], [5.657, 5.965, 24.593], [2.208, 9.548, 20.885], [7.598, 3.142, 18.3], [1.6, 4.346, 20.801], [7.41, 0.387, 22.769], [5.657, 3.151, 24.541], [9.159, 3.147, 24.549], [2.157, 9.776, 23.058], [2.154, 8.404, 24.53], [0.407, 8.364, 22.577], [7.408, 7.11, 24.166], [0.407, 0.391, 22.771], [9.157, 4.52, 23.074], [7.417, 3.11, 22.588], [5.654, 8.405, 24.536], [5.157, 10.151, 15.972], [3.908, 8.365, 22.578], [0.864, 9.111, 18.68], [0.202, 5.465, 19.734], [9.518, 7.058, 19.902], [9.784, 6.909, 15.696], [2.522, 7.247, 18.33], [4.296, 7.145, 19.859], [7.412, 8.359, 22.58], [3.907, 5.637, 22.781], [2.226, 1.729, 20.5], [3.911, 0.391, 22.774], [5.658, 4.525, 23.071], [2.16, 3.15, 24.541], [8.872, 1.992, 20.416], [3.509, 9.006, 18.236], [10.462, 3.652, 18.766], [0.406, 7.112, 24.163], [9.219, 4.49, 20.93], [4.142, 9.046, 20.371], [9.156, 0.704, 24.587], [6.734, 5.363, 19.065], [7.41, 5.637, 22.78], [2.155, 4.523, 23.07], [3.91, 3.112, 22.584], [3.885, 5.591, 11.289], [3.636, 5.758, 17.736], [3.786, 1.149, 12.379], [0.368, 1.197, 18.894], [2.449, 0.606, 16.886], [10.177, 9.962, 15.743], [1.717, 3.27, 16.334], [8.566, 4.713, 14.863], [5.481, 4.24, 20.993], [2.591, 7.044, 13.21], [7.539, 7.783, 18.216], [5.566, 1.894, 17.014], [6.55, 8.461, 14.258], [4.125, 0.5, 19.534]]}, "structure_after_r2SCAN": {"cell_angstrom": [10.5, 10.5, 30.0], "elements": "O O O O O Si Si O Si Si Si Si O O O O O O Si O O O Si O Si Si O Si Si O O O O O O Si O O O O Si O O O O Si Si Si O O O Si Si Si O O O O O O O Si O O O Si O O Si Si O O Hf Hf O Hf Hf O Hf O O O O O Hf O O O O Hf O O Hf Hf Hf Hf Hf O Hf O O Hf Hf O O O O O O O O Hf O O Hf O Hf O O O O O Hf O O Hf O O O O O Hf O O O O Hf O Hf O O O Hf O Ba O Rb O O Rb Ba Ba O O Rb Ba Rb O", "tags": "11100010101011010011110001001100010111001110101101010011110111000111000021212112221112111112212111112221211122222222222121111112212221112112122211111111111111", "positions_angstrom": [[0.583, 0.994, 12.161], [0.96, 7.887, 9.611], [7.639, 6.538, 12.618], [3.056, 2.138, 5.525], [9.836, 2.84, 7.818], [6.588, 8.017, 8.775], [0.628, 4.507, 12.244], [6.633, 6.939, 7.571], [2.512, 8.29, 9.517], [5.746, 5.693, 7.083], [6.514, 3.419, 11.392], [9.728, 3.36, 6.264], [9.837, 9.657, 10.485], [0.867, 6.408, 17.505], [7.892, 8.933, 8.62], [1.854, 3.39, 11.752], [4.562, 0.267, 6.693], [6.863, 2.815, 7.758], [7.678, 6.295, 11.086], [4.296, 5.504, 13.964], [7.434, 2.267, 12.013], [6.543, 7.215, 10.198], [1.737, 2.535, 6.359], [1.404, 1.349, 7.435], [3.181, 6.99, 6.938], [0.171, 6.518, 10.039], [0.522, 5.616, 8.767], [4.098, 9.515, 7.559], [10.203, 10.114, 11.992], [2.886, 9.781, 13.679], [2.936, 9.624, 8.711], [5.341, 8.984, 8.448], [10.031, 4.957, 6.389], [9.997, 3.509, 11.498], [1.696, 6.51, 6.537], [0.636, 2.358, 11.298], [2.956, 8.541, 11.07], [0.68, 8.942, 12.545], [3.284, 7.019, 8.573], [5.412, 4.876, 8.444], [0.855, 7.062, 15.99], [0.737, 1.799, 9.811], [5.383, 3.846, 12.485], [1.871, 3.975, 7.128], [3.941, 2.973, 14.645], [6.883, 3.196, 6.163], [3.358, 6.686, 14.586], [5.025, 4.019, 14.166], [3.531, 8.483, 6.436], [6.352, 4.028, 15.008], [0.426, 2.668, 5.403], [2.312, 8.708, 12.662], [5.512, 3.273, 8.558], [0.095, 1.511, 8.391], [9.095, 6.621, 10.288], [7.229, 4.726, 10.76], [0.932, 5.843, 11.315], [0.428, 4.645, 13.761], [6.562, 4.777, 6.034], [6.109, 10.423, 12.433], [8.775, 10.472, 12.682], [8.668, 10.074, 9.44], [9.449, 0.382, 8.293], [4.343, 6.039, 6.358], [8.344, 2.953, 5.556], [7.394, 0.605, 11.92], [5.554, 2.885, 10.124], [7.635, 0.448, 10.287], [0.892, 5.282, 7.229], [4.426, 1.811, 6.316], [4.299, 2.592, 7.739], [5.72, 2.302, 5.468], [7.551, 2.236, 23.868], [0.601, 2.966, 20.249], [2.298, 1.093, 24.288], [2.257, 0.554, 18.597], [4.051, 2.243, 23.868], [6.084, 10.023, 20.613], [9.336, 2.343, 17.788], [2.295, 6.346, 24.296], [0.548, 3.496, 22.289], [9.298, 8.786, 24.237], [1.798, 8.383, 16.171], [4.231, 3.68, 18.61], [4.34, 2.67, 20.266], [5.803, 1.092, 24.291], [4.236, 7.818, 15.257], [1.734, 7.267, 19.868], [2.002, 6.081, 15.244], [7.545, 4.07, 19.913], [9.33, 10.134, 20.644], [0.546, 6.022, 22.481], [4.046, 7.496, 23.865], [3.58, 9.777, 15.774], [9.299, 10.154, 22.759], [4.934, 5.627, 18.984], [7.727, 0.753, 20.06], [8.067, 0.682, 18.11], [0.364, 8.853, 20.153], [9.856, 2.597, 15.963], [9.296, 6.344, 24.298], [0.548, 2.239, 23.868], [5.8, 10.157, 22.763], [6.367, 2.275, 20.062], [5.798, 6.348, 24.295], [2.352, 9.902, 20.579], [7.784, 3.535, 17.986], [1.743, 4.696, 20.508], [7.551, 0.771, 22.47], [5.798, 3.535, 24.243], [9.299, 3.531, 24.251], [2.298, 10.16, 22.759], [2.295, 8.787, 24.231], [0.547, 8.748, 22.278], [7.549, 7.493, 23.868], [0.547, 0.774, 22.473], [9.298, 4.903, 22.776], [7.558, 3.494, 22.289], [5.794, 8.789, 24.237], [5.322, 10.424, 15.711], [4.049, 8.748, 22.279], [1.008, 9.44, 18.389], [0.313, 5.82, 19.48], [9.642, 7.43, 19.634], [9.9, 7.231, 15.422], [2.621, 7.592, 18.096], [4.4, 7.488, 19.552], [7.553, 8.743, 22.281], [4.047, 6.021, 22.482], [2.371, 2.069, 20.244], [4.052, 0.774, 22.475], [5.798, 4.909, 22.773], [2.3, 3.534, 24.243], [9.002, 2.369, 20.121], [3.647, 9.337, 17.96], [10.603, 3.996, 18.5], [0.546, 7.495, 23.865], [9.33, 4.87, 20.632], [4.289, 9.393, 20.092], [9.297, 1.088, 24.289], [6.82, 5.728, 18.718], [7.55, 6.02, 22.482], [2.295, 4.907, 22.772], [4.05, 3.496, 22.286], [4.023, 5.769, 11.301], [3.672, 6.065, 17.469], [3.874, 1.347, 12.345], [0.532, 1.546, 18.62], [2.604, 0.905, 16.624], [10.33, 10.284, 15.626], [1.904, 3.569, 16.25], [8.705, 4.862, 15.04], [5.605, 4.617, 20.68], [2.74, 7.217, 13.119], [7.636, 8.203, 18.055], [5.702, 2.101, 16.898], [6.827, 8.573, 14.276], [4.269, 0.849, 19.253]]}, "run_times": ["melt and quench of 2 cells with the learned potential PET-MAD, 64 runs (158 atoms): 2,030 to 7,822 s each on 4 vCPUs (AMD EPYC, Intel Xeon).", "r²SCAN relaxation, 126 runs (158 atoms): 132 to 1,208 s each on 16 vCPUs (AMD EPYC, Intel Xeon).", "HSE06 single point, 4 runs (158 atoms): 403 to 913 s each on 16 vCPUs (AMD EPYC, Intel Xeon)."]}